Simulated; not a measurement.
{"formula": "BaZnSn4", "space_group": "Cmcm", "property": "Bader charges", "method": {"name": "r²SCAN, with Bader's analysis of the density", "program": "our DFT code", "known_error": "In our tests on over 100 crystals, our DFT code's and VASP's mean charges of an element differed by 0.01 e in the median, and by about 0.3 e at most, in perchlorates, where our DFT code's match a calculation with all the electrons."}, "notes": ["Sites are numbered by element in the order of the structure's list, and are given only where an element's atoms differ by 0.05 e or more.", "A Bader charge is not an oxidation state: in a salt it's usually smaller, and in an alloy it also counts how the atoms share the space.", "Our own script averages the atoms' charges, and gives any maximum of the density on a bond between two like atoms of a non-metal or metalloid to those atoms.", "Electrons between the atoms, as in an electride, count as an atom's unless the density has a maximum there.", "The values leave out spin–orbit coupling.", "The remaining notes are on the crystal's structure and ground state.", "r²SCAN puts grey tin, the reference for Sn, about 0.1 eV per atom too far below white tin, the metal (against the real difference in Mehl et al., arXiv:2010.07168). So a metal's formation energy can be about 0.1 eV too high for each Sn atom, as our fit to measured intermetallics also finds, with a wide scatter. That changes its energy above the hull only where elemental Sn is a competing phase."], "structure": {"cell": {"a": 4.452, "b": 23.479, "c": 6.835}, "sites": [["Ba", "4c", 0, 0.3921, 0.25], ["Zn", "4c", 0, 0.1324, 0.25], ["Sn", "4a", 0, 0, 0], ["Sn", "4c", 0, 0.5624, 0.25], ["Sn", "8f", 0, 0.2137, 0.5307]], "relaxed_in": "r²SCAN", "starting_structure": "a calculated one from the Alexandria database"}, "values": {"mean_charges_e": {"Ba": 1.26, "Zn": 0.03, "Sn": -0.32}, "charges_of_unlike_sites_e": {"Sn1": -0.28, "Sn2": -0.47, "Sn3": -0.27}, "mean_basin_volumes_Å3": {"Ba": 29.2, "Zn": 20.9, "Sn": 32.1}}, "ground_state": {"method": "r²SCAN", "program": "our DFT code", "energy_above_hull_meV_per_atom": 108, "magnetic_order": "none"}, "run_times": {"this_property": ["Our DFT code, r²SCAN single point with Bader charges (12 atoms, 288 k-points): 12 s on 16 vCPUs (AMD EPYC)."]}}